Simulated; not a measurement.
{"formula": "LiThBiS", "space_group": "P4/nmm", "property": "refractive index and optical absorption", "method": {"name": "r²SCAN by independent particles, moved to HSE06's gap, without excitons, local fields, phonons or spin–orbit coupling", "program": "dft", "known_error": "In our test on PbTe, whose gap spin–orbit coupling nearly closes, this method falsely made it a solar cell of 28% efficiency."}, "notes": ["If p, d or f levels of Bi form a band edge, spin–orbit coupling mixes them, which can brighten a weak or forbidden transition, though not one that parity forbids, and can shrink the spread between polarisations.", "The onsets share the error of HSE06's gap. In our tests on 56 compounds of Tl, Pb or Bi, HSE06 without spin–orbit coupling missed the measured gap by 0.5 eV on average, and was usually too wide.", "The remaining notes are on the crystal's structure and ground state.", "Without spin–orbit coupling, the gap in r²SCAN of a compound of Pb, Bi or Po can be far wider than the real one, as it is in PbTe and Bi₂Te₃.", "With spin–orbit coupling a gap in r²SCAN is usually too narrow, so it needn't be nearer the real one than the gap without."], "caution": "Some of these results are doubtful; see the notes after them.", "values": {"refractive_index_at_long_wavelengths": 3.79, "electronic_permittivity": 14.4, "refractive_index_at_589_nm": 4.62, "refractive_index_at_589_nm_by_polarisation": {"across c": 4.7, "along c": 4.48}, "birefringence_at_long_wavelengths": 0.322, "birefringence_at_589_nm": 0.213, "abbe_number": null, "onset_of_direct_absorption_at_1_per_μm_eV": 1.08, "onset_above_band_gap_eV": 0.53, "onset_of_direct_absorption_at_10_per_μm_eV": 1.64, "direct_absorption_at_589_nm_per_μm": 30, "efficiency_of_an_ideal_solar_cell_0.5_μm_thick_by_direct_absorption_percent": 12.6}, "structure": {"origin_choice": 2, "cell": {"a": 4.481, "c": 9.955}, "sites": [["Li", "2a", 0.75, 0.25, 0], ["Th", "2c", 0.25, 0.25, 0.3289], ["Bi", "2c", 0.25, 0.25, 0.8172], ["S", "2b", 0.75, 0.25, 0.5]], "relaxed_in": "r²SCAN", "starting_structure": "a calculated one from the Alexandria database"}, "ground_state": {"method": "r²SCAN", "program": "dft", "energy_above_hull_meV_per_atom": 36, "magnetic_order": "none"}, "notes_on_the_results": {"notes": ["Spin–orbit coupling takes much of HSE06's gap, so this spectrum, which lacks it, may be far from the real one.", "Every transition is moved up by 0.13 eV, which makes the least direct gap 0.57 eV, as in HSE06. The band gap in HSE06 is 0.55 eV, and without phonons nothing is absorbed between the two.", "The transition across r²SCAN's least direct gap, at Γ, is forbidden or nearly so: its Kane energy 2|p|²/m is under 0.01 eV. The first transition at that point whose mean Kane energy is 1 eV or more lies 0.57 eV higher.", "Direct absorption that is under 1 per μm, but can still matter in a thick piece, begins at the least direct gap of 0.57 eV.", "Some polarisation reaches 1 per μm at 0.99 eV, and at 1.45 eV all of them do, a spread of 0.46 eV. By axis, it is first reached at 0.99 eV across c and 1.45 eV along c.", "Up to 8 eV, the mean ε₂, smoothed by 0.1 eV, has peaks of 21 at 2.5 eV, 11 at 4.5 eV and 8.8 at 6.0 eV.", "Light of 589 nm lies above the direct gap, so the index there is the real part of a complex one, which we haven't tested and which can change fast with the wavelength. The mean index doesn't rise from 656 nm to 486, where it is 4.58 and 4.15, so it has no Abbe number.", "Sunlight (AM1.5G) offers 65.1 mA/cm² above the band gap of 0.55 eV, of which a film 500 nm thick on a mirror, with no reflection at its front, absorbs 49.5. With only the radiative loss of a perfect absorber with that gap, a film's efficiency would be 12.6%.", "Spin–orbit coupling, which is left out, leaves little or no band gap, and may move the onsets too. A solar cell's efficiency could be far from this one."]}, "run_times": {"this_property": ["HSE06 single point with band energies (8 atoms, 72 k-points, bands at 1 k-point): 11 s on 16 vCPUs (AMD EPYC).", "r²SCAN single point with independent-particle optics (8 atoms, 192 k-points, 48-point k-mesh for the optics, 97 bands, k·p interpolation between the k-points): 40 s on 4 vCPUs (Intel Xeon).", "r²SCAN single point with independent-particle optics (8 atoms, 192 k-points, 1 k-point for the optics, 35 empty bands): 15 s on 4 vCPUs (Intel Xeon).", "Together these used 6.6 vCPU-minutes."]}}